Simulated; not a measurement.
{"formula": "CsNb4Br11", "space_group": "Pmma", "property": "refractive index and optical absorption", "method": {"name": "r²SCAN+rVV10 by independent particles, moved to HSE06's gap, without excitons, local fields, phonons or spin–orbit coupling", "program": "dft", "known_error": "In our tests on 54 crystals with direct gaps over 1.2 eV, it missed the refractive index measured below the gap by 3% on average, while Abbe numbers were about a quarter too high, and absorption near the edge was often only half the measured."}, "notes": ["The onsets share the error of HSE06's gap. We have no test on such crystals, and in our tests on other compounds of early transition metals HSE06 was usually wider than the measured gap, mostly an edge of absorption, by 0.4 to 1.0 eV.", "Coordinates of k are in the reciprocal axes of the conventional cell."], "caution": "Some of these results are doubtful; see the notes after them.", "values": {"refractive_index_at_long_wavelengths": 2.6, "electronic_permittivity": 6.75, "refractive_index_at_589_nm": 2.45, "refractive_index_at_589_nm_by_polarisation": {"along a": 2.26, "along b": 2.8, "along c": 2.25}, "birefringence_at_long_wavelengths": 0.5, "birefringence_at_589_nm": 0.549, "abbe_number": null, "onset_of_direct_absorption_at_1_per_μm_eV": 1.28, "onset_above_band_gap_eV": 0.19, "onset_of_direct_absorption_at_10_per_μm_eV": 1.43, "direct_absorption_at_589_nm_per_μm": 2.6, "efficiency_of_an_ideal_solar_cell_0.5_μm_thick_by_direct_absorption_percent": 26.2}, "structure": {"cell": {"a": 16.961, "b": 7.289, "c": 7.014}, "sites": [["Cs", "2e", 0.25, 0, 0.4954], ["Nb", "4g", 0, 0.2934, 0], ["Nb", "4j", 0.1388, 0.5, 0.8787], ["Br", "2f", 0.25, 0.5, 0.584], ["Br", "4i", 0.0849, 0, 0.1379], ["Br", "4j", 0.0873, 0.5, 0.2224], ["Br", "4k", 0.25, 0.2623, 0.0137], ["Br", "8l", 0.0778, 0.245, 0.6777]], "relaxed_in": "r²SCAN+rVV10", "starting_structure": "a measured one from the Crystallography Open Database"}, "ground_state": {"method": "r²SCAN+rVV10", "program": "dft", "energy_above_hull_meV_per_atom": 0, "magnetic_order": "none"}, "notes_on_the_results": {"notes": ["Every transition is moved up by 0.63 eV, which makes the least direct gap 1.14 eV, as in HSE06. The band gap in HSE06 is 1.09 eV, and without phonons nothing is absorbed between the two.", "The transition across r²SCAN+rVV10's least direct gap, at the zone-boundary point k = (0, 0, 0.5), is forbidden or nearly so: its Kane energy 2|p|²/m is under 0.01 eV. The first transition at that point whose mean Kane energy is 1 eV or more lies 1.91 eV higher.", "Some polarisation reaches 1 per μm at 1.27 eV, and at 2.16 eV all of them do, a spread of 0.89 eV. By axis, it is first reached at 1.27 eV along a, 2.02 eV along b and 1.31 eV along c.", "Up to 8 eV, the mean ε₂, smoothed by 0.1 eV, has peaks of 3.8 at 1.5 eV, 5.6 at 3.3 eV, 8.4 at 3.9 eV and 5.4 at 6.8 eV.", "Light of 589 nm lies above the direct gap, so the index there is the real part of a complex one, which we haven't tested and which can change fast with the wavelength. The mean index rises by 0.6234 from 656 to 486 nm, for an Abbe number of 2.3, which doesn't count, since the crystal absorbs at or near those wavelengths.", "Sunlight (AM1.5G) offers 44.4 mA/cm² above the band gap of 1.09 eV, of which a film 500 nm thick on a mirror, with no reflection at its front, absorbs 35.9. With only the radiative loss of a perfect absorber with that gap, a film's efficiency would be 26.2%. That is as uncertain as the absorption near the edge.", "The shift exceeds the gap that it corrects, so the strength of the absorption near the edge is uncertain.", "The remaining notes are on the crystal's structure and ground state.", "In r²SCAN+rVV10, a gap as narrow as this crystal's is often half the real one, or less."]}, "run_times": {"this_property": ["HSE06 single point with band energies (32 atoms, 12 k-points, bands at 7 k-points): 34 s on 32 vCPUs (AMD EPYC).", "r²SCAN+rVV10 single point with independent-particle optics (32 atoms, 48 k-points, 24-point k-mesh for the optics, 333 bands, k·p interpolation between the k-points): 1.7 min on 16 vCPUs (AMD EPYC).", "r²SCAN+rVV10 single point with independent-particle optics (32 atoms, 48 k-points, 1 k-point for the optics, 89 empty bands): 49 s on 16 vCPUs (AMD EPYC).", "Together these used 58 vCPU-minutes."]}}